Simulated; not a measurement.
{"formula": "Ta5Si3", "space_group": "I4/mcm", "property": "relaxed structure and ground state", "method": {"name": "BLYP", "program": "dft", "in_general": "The crystal is relaxed with density functional theory in a plane-wave PAW code, using BLYP, a GGA functional, with spin. DFT starts from a learned potential's guess (PET-MAD or PET-OMat) where that lies near the starting structure, and from the starting structure too where the guess goes far. A few collinear magnetic orders are tried wherever a moment survives, and the relaxation keeps the starting symmetry unless such an order lowers it. All this is at 0 K, for perfectly ordered crystals, without zero-point energy, spin–orbit coupling, a Hubbard U or long-range dispersion forces."}, "values": {"volume_Å3_per_atom": 16.57, "density_g_per_cm3": 12.39, "formation_energy_eV_per_atom": -0.397, "band_gap_eV": 0.0, "magnetic_order": "none"}, "structure": {"cell": {"a": 6.627, "c": 12.077}, "sites": [["Ta", "4c", 0, 0, 0], ["Ta", "16l", 0.1643, 0.6643, 0.1508], ["Si", "4a", 0, 0, 0.25], ["Si", "8h", 0.3691, 0.8691, 0]], "relaxed_in": "BLYP", "starting_structure": "a measured one from the Crystallography Open Database", "before_relaxation": {"space_group": "I4/mcm", "cell": {"a": 6.517, "c": 11.873}, "sites": [["Ta", "4c", 0, 0, 0], ["Ta", "16l", 0.166, 0.666, 0.15], ["Si", "4a", 0, 0, 0.25], ["Si", "8h", 0.375, 0.875, 0]]}}, "measured": ["Measured at an unlisted temperature: a = 6.517 Å and c = 11.873 Å (Planseeberichte für Pulvermetallurgie 9, 54, 1961; COD 1528331). The relaxed volume is 5.2% larger. In the measured cell, the relaxed fractional coordinates put every atom within 0.06 Å of its measured place. One Si atom's nearest Si in the measured crystal lies at 2.30 Å, and in the relaxed one those two lie 2.45 Å apart. Either the calculation or the measurement may be at fault, since published coordinates are often much less sure than the cell."], "notes_on_the_results": {"notes": ["Relaxed Ta₅Si₃: space group I4/mcm, 16 atoms in the primitive cell, 16.57 Å³ per atom, 12.39 g/cm³", "Neighbours: Ta1 has 6 Si (4 at 2.60 and 2 at 3.02 Å) and 8 Ta at 3.07 Å. Ta2 has 5 Si (1 at 2.65, 2 at 2.68 and 2 at 2.75 Å) and 10 Ta at 2.88 to 3.50 Å. Si1 has 10 Ta (8 at 2.75 and 2 at 3.02 Å). Si2 has 1 Si at 2.45 Å and 8 Ta (2 at 2.60, 2 at 2.65 and 4 at 2.68 Å).", "Formation energy: −0.397 eV per atom, from bcc Ta (space group Im-3m) and Si (space group Fd-3m).", "Magnetism: no moments. No lower state came from starting with parallel spins.", "Band gap (BLYP): none, so it is a metal. The density of states at the Fermi level, averaged over about 0.1 eV, is 0.39 per eV per atom."]}, "run_times": {"this_calculation": ["BLYP single point, 5 runs (16 atoms): from 15 s (36 k-points, spin-polarised) to 35 s (392 k-points) on 4 vCPUs (Intel Xeon), summing to 1.9 min.", "BLYP relaxation (16 atoms, 144 k-points, 6 steps): 31 s on 4 vCPUs (Intel Xeon).", "BLYP single point with band energies (16 atoms, 200 k-points, bands at 90 k-points): 14 s on 16 vCPUs (AMD EPYC).", "Together these used 13 vCPU-minutes."]}}